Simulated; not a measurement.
{"formula": "IrIn2Ga", "space_group": "I4_1/amd", "property": "orbital make-up of the electronic states", "method": {"name": "r²SCAN, with Löwdin's projections of the states", "program": "our DFT code", "known_error": "In our tests on 61 crystals, our DFT code and VASP agreed within 0.05 eV on a centre and 1 point on a share nine times in ten, but another choice of orbitals often changes a share by 10 to 60% of itself, and typically moves a centre by 0.1 eV, or by 0.3 for an early metal's d and 0.7 for a metal's p."}, "notes": ["Our DFT code projects the states on free atoms' orbitals, made orthogonal by Löwdin's method, and our own script averages over energy, so counts and shares are approximate.", "A shell's centre is the mean energy of the middle 80% of its filled states, over all its element's atoms, and its marks are the means around their 10% and 90% points. Its count includes its share of the bonds, so a formally empty shell has one too.", "Energies are from the valence-band top, and states are counted down to −12 eV, or −17 for In 5s, In 5p, Ga 4s and Ga 4p. A shell may have gaps between its marks, so its centre is a mean and needn't be a level. Weight in a distant band can pull a mark far out, and the centre too.", "The shares of the highest filled and the lowest empty state are means over any states that are degenerate with them. Those within 0.3 eV can differ, since a flatter band nearby can outweigh that state.", "The rest of the states lies in shells that aren't named, such as most elements' outer s, or in no orbital, as between the atoms. Most metals' empty p shells aren't projected on, so their neighbours' counts and shares take in part of that weight.", "These states are calculated without spin–orbit coupling, which would split In 5p and Ir 5d.", "The remaining notes are on the crystal's structure and ground state.", "In an intermetallic compound, boride, carbide or silicide of a transition metal, the gap in r²SCAN can be too wide as well as too narrow."], "values": {"filled_shells": {"Ir 5d": {"electrons_per_atom": 8.0, "centre_eV": -3.17, "lower_mark_eV": -4.9, "upper_mark_eV": -2.1}, "In 5s": {"electrons_per_atom": 1.3, "centre_eV": -5.36, "lower_mark_eV": -7.8, "upper_mark_eV": -2.4}, "In 5p": {"electrons_per_atom": 1.6, "centre_eV": -2.9, "lower_mark_eV": -7.0, "upper_mark_eV": -0.7}, "Ga 4s": {"electrons_per_atom": 1.3, "centre_eV": -6.37, "lower_mark_eV": -8.5, "upper_mark_eV": -2.8}, "Ga 4p": {"electrons_per_atom": 2.0, "centre_eV": -3.21, "lower_mark_eV": -6.4, "upper_mark_eV": -0.7}}, "shares_within_0.3_eV_of_the_valence_band_top_percent": {"In 5p": 58, "Ga 4p": 22, "Ir 5d": 8, "In 5s": 8, "the rest": 4}, "shares_within_0.3_eV_of_the_conduction_band_bottom_percent": {"In 5p": 65, "Ir 5d": 33, "In 5s": 2, "Ga 4p": 1, "the rest": 1}, "shares_of_the_highest_filled_state_percent": {"In 5p": 75, "Ga 4p": 13, "In 5s": 9, "the rest": 4}, "shares_of_the_lowest_empty_state_percent": {"In 5p": 63, "Ir 5d": 37, "the rest": 1}}, "structure": {"origin_choice": 2, "cell": {"a": 10.023, "c": 4.784}, "sites": [["Ir", "4a", 0, 0.75, 0.125], ["In", "8c", 0, 0, 0], ["Ga", "4b", 0, 0.25, 0.375]], "relaxed_in": "r²SCAN", "starting_structure": "a calculated one from the Alexandria database"}, "ground_state": {"method": "r²SCAN", "program": "our DFT code", "energy_above_hull_meV_per_atom": 83, "magnetic_order": "none"}, "run_times": {"this_property": ["Our DFT code, r²SCAN single point with density of states (8 atoms, 7×7×7 k-mesh, 13×13×13 k-mesh for the density of states): 16 s on 16 vCPUs (AMD EPYC)."]}}